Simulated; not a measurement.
{"reaction": "ZrCl3(dmp) → ZrCl3 + dmp", "what": "Loss of dmp from trichloro(3-dimethylaminopropyl)zirconium as a radical, in the gas", "ligands": {"dmp": "3-dimethylaminopropyl"}, "about": "Each species is calculated as one uncharged molecule in vacuum, in its lowest form found, whatever its form in a real solid, liquid or vapour. Molecules are chosen to fill series, and some have never been made.", "series": ["Loss of dmp from MCl3(dmp) as a radical, in the gas", "Loss of X from ZrCl3X as a radical, in the gas"], "method": {"program": "The DFT code, in Gaussian basis sets, with all electrons and scalar relativity (X2C).", "structures": "Shapes, conformers and spins were searched with the learned potential OrbMol-v2. The lowest few of each spin were then relaxed in PBE0-D3(BJ), which also gave the harmonic vibrations. That used x2c-TZVPPall on C and H, and the energies' basis on other atoms.", "energies": "Single points on those structures, each with a search for lower electronic states, in x2c-TZVPPall (quadruple zeta from K on) with added diffuse functions, and with no counterpoise correction. Open shells are unrestricted, and so is a singlet where that lowers it. Each species has the spin that is lowest in ωB97M-V, which is the main method. ωB97M(2) is a double hybrid. Its second-order term can fail badly for a partly filled d shell, above all in the first row.", "CCSD(T)": "On restricted Hartree–Fock orbitals, in x2c-TZVPPall, plus MP2's change on going to x2c-QZVPPall with added diffuse functions. Hf to Hg instead have cc-pwCVTZ-PP and cc-pwCVQZ-PP, with core potentials. The valence is correlated, with any shells just under it, and the rest is frozen. It isn't extrapolated to a complete basis.", "thermal_terms": "An ideal gas at 1 bar, of rigid rotors with PBE0-D3(BJ)'s unscaled harmonic vibrations. The entropy of modes under about 100 cm⁻¹ is damped by Grimme's formula. Only one conformer counts, so entropies and free energies of floppy molecules are rough. All the methods share these terms, and the spin–orbit shift.", "charges_and_bond_orders": "Intrinsic charges and spin populations come from the DFT code's own form of intrinsic atomic orbitals, and bond orders are Wiberg–Mayer indices in similar orbitals.", "spin_orbit_coupling": "Its shift is that of self-consistent two-component PBE0, in a triple-zeta basis with spin–orbit core potentials on heavy atoms. A light degenerate radical has its first-order lowering instead, and a free F, Cl or Br atom has its hydride's shift plus that lowering (an atom's from the DFT code's built-in PBE atom)."}, "check_against_measurements": "This reaction counts as unchecked, as the check had too few cases like it. On 30 measured transition metals' bond enthalpies (nearly all to F, Cl or methyl, and none of them to Zr or Hf), ωB97M-V is off by a mean of 18 kJ/mol (4.8%), and passes the marks that were set beforehand.", "check_of_the_search": "Of 139 random reactions that were searched again, with 2.5 times the effort and other random starts, 0 of 263 species and 2 of 32 saddles came out over 4 kJ/mol lower. The largest fall in a barrier was 41 kJ/mol (13%). The reaction enthalpies moved by a mean of 0.1 kJ/mol (0.04%). That leaves out 1 whose repeat hadn't ended.", "products_less_reactants": {"enthalpy_at_298_K_kJ_per_mol": {"ωB97M-V": 367.6, "PBE0-D3(BJ)": 354.4, "r²SCAN-D4": 342.5, "ωB97M(2)": 373.8, "CCSD(T)": 375.9}, "agreement": "The 5 values agree on its sign. They span 33 kJ/mol, or 9% of ωB97M-V's.", "its_parts_kJ_per_mol": {"ωB97M-V electronic energy": 380.5, "spin–orbit shift": -0.2, "PBE0-D3(BJ) zero-point energy": -16.0, "heating to 298 K": 3.2}, "PBE0-D3(BJ)_entropy_at_298_K_J_per_mol_K": 216, "ωB97M-V_Gibbs_energy_at_1_bar_kJ_per_mol": {"298 K": 303, "500 K": 259, "700 K": 217}, "D3(BJ)_dispersion's_part_of_PBE0's_value_kJ_per_mol": 31.7}, "the_broken_bond_in_PBE0-D3(BJ)": {"ligand": "dmp", "binds": "by 2 of its 2 possible donor atoms", "distances_Å": {"Zr–C": 2.228, "Zr–N": 2.436}, "sum_of_those_bonds'_orders": 1.16, "ligand's_intrinsic_charge_e": -0.14, "ligand's_Bader_charge_e": -0.39, "electronic_energy_to_part_the_unrelaxed_fragments_kJ_per_mol": 460, "their_relaxation_afterwards_kJ_per_mol": {"the rest": -40, "the ligand": -52}}, "ceilings_on_the_rate": {"method": "A rough ceiling, as no path was searched: the equilibrium constant, times the rate at which the two products would rejoin if every collision of hard spheres 5 Å across did so, and at most kT/h. A barrier to rejoining, a change of spin or the need to line up makes the real rate lower, perhaps by powers of ten. It's the forward rate alone, in the high-pressure limit, so a small molecule at a reactor's pressure can be far slower, and a surface far faster. The rates aren't checked against measurements, and an error of 10 kJ/mol changes one 8-fold at 300 °C. The methods share their entropies, whose error can be tenfold too, and isn't in the spread.", "200 °C": {"log10_of_the_rate_per_s": {"ωB97M-V": -19.6, "PBE0-D3(BJ)": -18.1, "r²SCAN-D4": -16.8, "ωB97M(2)": -20.3, "CCSD(T)": -20.5}, "spread_across_methods_in_powers_of_ten": 3.7, "in_ωB97M-V": {"set_by": "the products' parting", "ΔH_kJ_per_mol": 366, "log10_of_the_prefactor_of_exp(−ΔH/RT)_per_s": 20.9}}, "300 °C": {"log10_of_the_rate_per_s": {"ωB97M-V": -12.6, "PBE0-D3(BJ)": -11.4, "r²SCAN-D4": -10.3, "ωB97M(2)": -13.1, "CCSD(T)": -13.3}, "spread_across_methods_in_powers_of_ten": 3.0, "in_ωB97M-V": {"set_by": "the products' parting", "ΔH_kJ_per_mol": 365, "log10_of_the_prefactor_of_exp(−ΔH/RT)_per_s": 20.7}}, "400 °C": {"log10_of_the_rate_per_s": {"ωB97M-V": -7.6, "PBE0-D3(BJ)": -6.6, "r²SCAN-D4": -5.7, "ωB97M(2)": -8.1, "CCSD(T)": -8.3}, "spread_across_methods_in_powers_of_ten": 2.6, "in_ωB97M-V": {"set_by": "the products' parting", "ΔH_kJ_per_mol": 364, "log10_of_the_prefactor_of_exp(−ΔH/RT)_per_s": 20.6}}}, "species": [{"species": "ZrCl3(dmp)", "name": "trichloro(3-dimethylaminopropyl)zirconium", "formula": "C5H12Cl3NZr", "spin": "singlet", "starts_relaxed": {"by the learned potential": 24, "by DFT, until clearly higher": 1}, "in_PBE0-D3(BJ)": {"bonds_to_the_centre": [{"ligand": "Cl", "count": 2, "distances_Å": {"Zr–Cl": 2.36}, "bond_order": 0.95, "relaxed_force_constant_N_per_m": 204, "ligand's_intrinsic_charge_e": -0.39}, {"ligand": "Cl", "count": 1, "distances_Å": {"Zr–Cl": 2.379}, "bond_order": 0.91, "relaxed_force_constant_N_per_m": 189, "ligand's_intrinsic_charge_e": -0.41}, {"ligand": "dmp", "count": 1, "binds": "by 2 of its 2 possible donor atoms", "distances_Å": {"Zr–C": 2.228, "Zr–N": 2.436}, "sum_of_those_bonds'_orders": 1.16, "ligand's_intrinsic_charge_e": -0.14}], "angles_degrees": {"C–Zr–Cl": [90, 108, 127], "C–Zr–N": [73], "Cl–Zr–Cl": [99, 104, 119], "Cl–Zr–N": [84, 89, 161]}, "centre's_charge_e": {"intrinsic": 1.31, "Bader": 2.34}, "dipole_moment_D": 6.14, "highest_filled_level_eV": -7.35, "orbital_gap_eV": 5.59, "zero_point_energy_kJ_per_mol": 451.2, "entropy_at_298_K_J_per_mol_K": 495, "strongest_harmonic_infrared_bands_[cm⁻¹,km/mol]": [[362, 63], [381, 118], [431, 44], [3026, 88], [3055, 45]], "atoms_Å": "Zr 0.000 0.000 0.000; Cl 2.138 0.398 -0.917; Cl -1.482 1.830 0.337; Cl 0.434 -0.568 2.248; C -0.566 -2.112 -0.428; C -0.928 -2.448 -1.871; C -0.494 -1.328 -2.795; N -0.932 -0.028 -2.250; C -2.399 0.032 -2.219; C -0.441 1.064 -3.098; H 0.400 -2.566 -0.153; H -1.283 -2.512 0.293; H -0.463 -3.378 -2.211; H -2.005 -2.606 -1.966; H 0.597 -1.296 -2.863; H -0.888 -1.450 -3.813; H -2.799 -0.659 -1.479; H -2.713 1.037 -1.950; H -2.805 -0.228 -3.204; H 0.641 0.999 -3.192; H -0.895 1.008 -4.094; H -0.701 2.020 -2.645"}}, {"species": "ZrCl3", "name": "zirconium trichloride", "formula": "Cl3Zr", "spin": "doublet", "⟨S²⟩_in_ωB97M-V": 0.751, "starts_relaxed": {"by the learned potential": 16, "by DFT, until clearly higher": 5}, "in_PBE0-D3(BJ)": {"bonds_to_the_centre": [{"ligand": "Cl", "count": 3, "distances_Å": {"Zr–Cl": 2.327}, "bond_order": 1.03, "relaxed_force_constant_N_per_m": 235, "ligand's_intrinsic_charge_e": -0.36}], "angles_degrees": {"Cl–Zr–Cl": [120]}, "centre's_charge_e": {"intrinsic": 1.07, "Bader": 1.92}, "centre's_intrinsic_spin_population": 1.05, "dipole_moment_D": 0.0, "highest_filled_level_eV": -6.25, "orbital_gap_eV": 3.61, "zero_point_energy_kJ_per_mol": 8.6, "entropy_at_298_K_J_per_mol_K": 342, "strongest_harmonic_infrared_bands_[cm⁻¹,km/mol]": [[423, 245]], "atoms_Å": "Zr 0.000 0.000 0.000; Cl 0.529 -2.262 0.126; Cl -2.108 0.664 -0.728; Cl 1.581 1.598 0.600"}}, {"species": "dmp", "name": "3-dimethylaminopropyl radical", "formula": "C5H12N", "smiles": "[CH2]CCN(C)C", "spin": "doublet", "⟨S²⟩_in_ωB97M-V": 0.753}], "run_times": ["search over shapes, conformers and spins, with the learned potential OrbMol-v2, 3 runs (4 to 22 atoms): 11 to 202 s each on 4 vCPUs (AMD EPYC).", "PBE0-D3(BJ) relaxations and vibrations, in the DFT code, 2 runs (18 to 22 atoms): 72 to 425 s each on 8 vCPUs (AMD EPYC).", "single points in four functionals, with PBE0's charges and bond orders, in the DFT code, 2 runs (18 to 22 atoms): 45 to 305 s each on 8 vCPUs (AMD EPYC).", "PBE0-D3(BJ) relaxations and vibrations, in the DFT code (4 atoms): 356 s on 4 vCPUs (AMD EPYC).", "single points in four functionals, with PBE0's charges and bond orders, in the DFT code (4 atoms): 59 s on 4 vCPUs (AMD EPYC).", "PBE0 single points without and with spin–orbit coupling, in the DFT code (22 atoms): 45 s on 8 vCPUs (AMD EPYC).", "CCSD(T) in a triple-zeta basis, and MP2 in a quadruple-zeta one, in the DFT code (22 atoms): 37 s on one H200.", "PBE0 single points without and with spin–orbit coupling, in the DFT code, 2 runs (4 to 18 atoms): 27 to 68 s each on 4 vCPUs (AMD EPYC).", "CCSD(T) in a triple-zeta basis, and MP2 in a quadruple-zeta one, in the DFT code (4 atoms): 82 s on 8 vCPUs (AMD EPYC).", "CCSD(T) in a triple-zeta basis, and MP2 in a quadruple-zeta one, in the DFT code (18 atoms): 506 s on 16 vCPUs (AMD EPYC).", "PBE0-D3(BJ) single points of the two unrelaxed fragments, in the DFT code (4 atoms): 12 s on 8 vCPUs (AMD EPYC)."]}